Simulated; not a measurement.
{"formula": "ScCo2Si2", "space_group": "I4/mmm", "property": "electric field gradients and quadrupole couplings", "method": {"name": "r²SCAN", "program": "dft", "known_error": "In our tests on 74 crystals, 83 quadrupole couplings of various elements lay typically 10% from the measured ones, and within 25% four times in five, though small ones can be far off."}, "notes": ["The gradients are for atoms at rest. Vzz is the tensor's principal value of largest size. A coupling is the size of eQVzz/h, for the isotope's tabulated quadrupole moment Q (Stone, IAEA, INDC(NDS)-0833, 2021)."], "caution": "Some of these results are doubtful; see the notes after them.", "values": {"sites": {"Sc": {"Vzz_1e21_V_per_m2": -0.98, "asymmetry": 0.0, "Vzz_axis": "along c", "isotope": "45Sc", "quadrupole_coupling_size_MHz": 5.21, "highest_NQR_line_MHz": 1.12}, "Co": {"Vzz_1e21_V_per_m2": -1.65, "asymmetry": 0.0, "isotope": "59Co", "quadrupole_coupling_size_MHz": 16.8, "highest_NQR_line_MHz": 3.6}, "Si": {"Vzz_1e21_V_per_m2": 1.06, "asymmetry": 0.0}}}, "structure": {"cell": {"a": 3.745, "c": 9.547}, "sites": [["Sc", "2a", 0, 0, 0], ["Co", "4d", 0, 0.5, 0.25], ["Si", "4e", 0, 0, 0.3753]], "relaxed_in": "r²SCAN", "starting_structure": "a calculated one from the Materials Project"}, "ground_state": {"method": "r²SCAN", "program": "dft", "energy_above_hull_meV_per_atom": 0, "magnetic_order": "none"}, "notes_on_the_results": {"notes": ["At Co and Si, a coarser mesh of k-points may change the gradient by up to a quarter, or by 0.04 × 10²¹ V/m² where it is small."]}, "run_times": {"this_property": ["r²SCAN single point with electric field gradients, 2 runs (5 atoms): 10 s (3,087 k-points) and 17 s (6,561 k-points) on 4 vCPUs (AMD EPYC)."]}}